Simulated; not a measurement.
{"title": "First ligand exchange, on hydroxylated α-Al₂O₃(0001), with 15.3 bridging OH per nm²: [Cu(iPr-amd)]₂ binds at O–H and loses iPr-amd as HiPr-amd", "sort": "first ligand exchange", "process": "Steps of this sort occur in a precursor's half-cycle of atomic layer deposition. These molecules and this surface are one of many combinations that were calculated for comparison, and need not be a working process.", "equation": "O–H* + [Cu(iPr-amd)]₂ → O–Cu₂(iPr-amd)* + HiPr-amd", "notation": "A star marks what is bound to the surface. iPr-amd is N,N'-diisopropylacetamidinato.", "surface": "hydroxylated α-Al₂O₃(0001), with 15.3 bridging OH per nm²", "molecules": ["[Cu(iPr-amd)]₂, (N,N'-diisopropylacetamidinato)copper dimer", "HiPr-amd, N,N'-diisopropylacetamidine"], "series": [{"series": "on several surfaces: [Cu(iPr-amd)]₂ binds at X–H and loses iPr-amd as HiPr-amd", "what_changes": "the surface", "here": "hydroxylated α-Al₂O₃(0001), with 15.3 bridging OH per nm²"}], "method": {"slab": "The slab was cut from the bulk crystal, with 4 Al–O₃–Al layers, of which the lowest is held. Each outer Al was replaced by three H. Its back is bare and relaxed. The cell has r²SCAN+rVV10's own lattice constants. For this record DFT relaxed all but the 35 held atoms of the slab's 154 (Al₄₉H₂₁O₈₄), in a periodic cell of 12.58 by 12.58 Å at 120° (1.37 nm²) that is 25 Å high.", "dft": "Plane-wave PAW DFT in our DFT code, with a cutoff of 540 eV (around which the plane waves fade out), the Γ point alone, Gaussian smearing of 0.01 eV and a dipole correction. Each gas is one molecule in a box, at the same cutoff. Structures were converged on r²SCAN+rVV10's own forces, to 0.03 eV/Å unless a doubt says otherwise, by our optimiser, in which a learned potential only chooses the next point. Each energy is then a single point with a search for lower electronic states, magnetic ones included. The values in HSE06-D3(BJ), rev-vdW-DF2, RPBE and ωB97M-V are such single points on r²SCAN+rVV10's structures, and not those methods' own minima or saddles. RPBE has no dispersion term, so can put a state that dispersion binds, as it does a large adsorbed molecule, far too high.", "search": "Paths were searched with the potential PET-MAD (PET-MAD-S 1.6, learned from r²SCAN without spin), with D3(BJ) added. From 28 choices of reacting atoms it relaxed 278 poses with the bonds half made, tried to climb from 36 of them to saddles, and drove the bonds from 20 other starts, and found 33 paths, repeats included. The choices were of these sorts: at an OH bonded to two Al, with that group's own hydrogen; at an OH bonded to two Al, with the proton of a neighbour, an OH bonded to two Al; at an OH bonded to two Al, with that group's own hydrogen, from a start that also touches an OH bonded to two Al. A second learned potential made 192 further searches for saddles and relaxed 200 poses of the adsorbed gas. The path that is given began as the second potential's proposal. 8 of the lowest paths were then tried in DFT. The record gives one that runs downhill from the gas if there is one, and otherwise the lowest, preferring those without side reactions. Each saddle has a negative curvature in DFT, and was followed down on both sides. A lower path, or another reaction altogether, may exist. Any barrier between the gas and the path's start wasn't searched for in DFT.", "zero_point_terms": "They are harmonic, from the vibrations of 15 atoms at and around the reacting bonds, with all the others held. Each is for r²SCAN+rVV10's own states, and needn't suit a method whose value is between others. None is given for a value whose free molecule isn't wholly among those atoms.", "warnings": "The optimiser's points go through the program's interface for dynamics, which can warn of a trajectory's energy whenever the search jumps to an unrelated structure. A real change of electronic state at a given structure shows against its single point, and is then listed as a doubt."}, "known_errors": ["This sort of step missed our check against measurements. Against 4 measured apparent activation energies, of silanes with silica's OH and of water with Al–CH₃, with zero-point terms added, r²SCAN+rVV10 was off by 0.27 eV on average (31% of their mean size), and too low in 2. On the same structures the error was 0.26 eV (30%) in HSE06-D3(BJ), 0.28 eV (33%) in rev-vdW-DF2, 0.48 eV (56%) in RPBE. Of 5 differences over 0.3 eV between those cases, r²SCAN+rVV10 had the right sign in 3, and was off by 0.45 eV (55%) on average. One reference was measured in supercritical CO₂, and one is our slope through two measured rates. No barrier of a metal precursor, or on a nitride, was checked. As a rough test of energies, one molecule's ligand exchanges in r²SCAN+rVV10 released this share of a whole cycle's measured heat, which includes the film's condensation: 72% for Al₂O₃.", "In 97 random steps of this kind, searched with one potential, a second search with twice the tries found a path more than 0.1 eV lower, or one with no barrier, in 16, where barriers averaged 0.9 eV. Three slower ones hadn't ended, and neither search can find a mechanism that wasn't among its routes.", "On our structures, mostly of non-metals, VASP's single points repeated 133 of r²SCAN+rVV10's barriers to 0.008 eV on average (1% of their mean size), and 159 reaction energies to 0.012 eV (1%). A finer k-mesh moved such values by under 0.01 eV on average (under 1%), and by 0.17 eV at most.", "Energies are electronic ones, extrapolated to no smearing, with no zero-point, thermal or entropy terms and no spin–orbit coupling. They hold for this slab and coverage, and the slab's size wasn't varied for this case."], "reacting_bonds": {"site_and_mechanism": "at an OH bonded to two Al, with that group's own hydrogen", "bonds_to_form": ["H135–N187", "Cu155–O114"], "bonds_to_break": ["O114–H135"], "bonds_free_to_break_or_stay": ["Cu155–N187", "Cu155–N190", "Cu183–N190"]}, "outcome": "One saddle was found on the path. The path's largest rise is from the adsorbed complex to the products apart.", "values": [{"quantity": "barrier", "definition": "The energy of the saddle less that of the adsorbed complex. The path itself starts 0.07 eV above the latter, and no barrier between those two was calculated.", "eV": {"r²SCAN+rVV10": 1.57, "HSE06-D3(BJ)": 1.61, "rev-vdW-DF2": 1.56, "RPBE": 1.96, "ωB97M-V": 1.51}, "agreement": "The slab's 4 methods with dispersion span 0.10 eV, or 6% of r²SCAN+rVV10's value.", "zero_point_term_to_add_eV": {"r²SCAN+rVV10": -0.06}}, {"quantity": "saddle's energy from the gas", "definition": "The energy of the saddle less that of the reactants apart. It's negative where the saddle lies below the gas's level.", "eV": {"r²SCAN+rVV10": -0.1, "HSE06-D3(BJ)": -0.32, "rev-vdW-DF2": 0.14, "RPBE": 3.25, "ωB97M-V": -0.38}, "agreement": "The slab's 4 methods with dispersion disagree on the sign, and span 0.52 eV. RPBE, without dispersion, has the opposite sign to r²SCAN+rVV10."}, {"quantity": "reverse barrier", "definition": "The energy of the saddle less that of the path's end.", "eV": {"r²SCAN+rVV10": 0.37, "HSE06-D3(BJ)": 0.42, "rev-vdW-DF2": 0.36, "RPBE": 0.61, "ωB97M-V": 0.4}, "agreement": "The slab's 4 methods with dispersion span 0.06 eV, or 16% of r²SCAN+rVV10's value.", "zero_point_term_to_add_eV": {"r²SCAN+rVV10": -0.06}}, {"quantity": "largest rise", "definition": "Each method's own largest rise from one state to a later one, between the reactants and the products, among the states that it calculated. In r²SCAN+rVV10 it's from the adsorbed complex to the products apart.", "eV": {"r²SCAN+rVV10": 1.69, "HSE06-D3(BJ)": 1.72, "rev-vdW-DF2": 1.56, "RPBE": 3.25, "ωB97M-V": 1.85}, "agreement": "The slab's 4 methods with dispersion span 0.29 eV, or 17% of r²SCAN+rVV10's value."}, {"quantity": "adsorption energy", "definition": "The energy of the adsorbed complex less that of the reactants apart. It's negative where the gas binds, before it reacts. Only places near the reacting sites were searched.", "eV": {"r²SCAN+rVV10": -1.67, "HSE06-D3(BJ)": -1.92, "rev-vdW-DF2": -1.42, "RPBE": 1.29, "ωB97M-V": -1.89}, "agreement": "The slab's 4 methods with dispersion agree on the sign, and span 0.50 eV, or 30% of r²SCAN+rVV10's value. RPBE, without dispersion, has the opposite sign to r²SCAN+rVV10."}, {"quantity": "reaction energy", "definition": "The energy of the products apart less that of the reactants apart. It's negative where the step releases energy. The surface after was relaxed from this path's end, and may not be in its lowest form.", "eV": {"r²SCAN+rVV10": 0.02, "HSE06-D3(BJ)": -0.2, "rev-vdW-DF2": 0.12, "RPBE": 0.75, "ωB97M-V": -0.04}, "agreement": "The slab's 4 methods with dispersion disagree on the sign, and span 0.32 eV."}, {"quantity": "reaction energy to the lowest product found", "definition": "The same equation's energy, to the lowest product of a separate search over sites and conformers, which a learned potential proposed and DFT relaxed. No path to that product was calculated. This case's series take this value. Its route or site, before it relaxed: at an OH bonded to two Al, with the proton of a neighbour, an OH bonded to two Al. In it O114 is bonded to Al110, Cu155 and Al100; O128 is bonded to H135, Al109 and Al100; H135 is bonded to O128; Cu155 is bonded to O114, N162 and Cu183; Cu183 is bonded to N159, O124 and Cu155.", "eV": {"r²SCAN+rVV10": -0.06, "HSE06-D3(BJ)": -0.32, "rev-vdW-DF2": 0.04, "RPBE": 0.69, "ωB97M-V": -0.16}, "agreement": "The slab's 4 methods with dispersion disagree on the sign, and span 0.36 eV. RPBE, without dispersion, has the opposite sign to r²SCAN+rVV10."}, {"quantity": "reaction energy before anything leaves", "definition": "The energy of the path's end less that of the reactants apart.", "eV": {"r²SCAN+rVV10": -0.48, "HSE06-D3(BJ)": -0.73, "rev-vdW-DF2": -0.22, "RPBE": 2.64, "ωB97M-V": -0.78}, "agreement": "The slab's 4 methods with dispersion agree on the sign, and span 0.56 eV, or 117% of r²SCAN+rVV10's value. RPBE, without dispersion, has the opposite sign to r²SCAN+rVV10."}, {"quantity": "desorption energy of what leaves", "definition": "The energy of the products apart less that of the path's end. It includes the surface's relaxation afterwards, and no barrier to it was searched for.", "eV": {"r²SCAN+rVV10": 0.5, "HSE06-D3(BJ)": 0.53, "rev-vdW-DF2": 0.34, "RPBE": -1.89, "ωB97M-V": 0.74}, "agreement": "The slab's 4 methods with dispersion agree on the sign, and span 0.40 eV, or 80% of r²SCAN+rVV10's value. RPBE, without dispersion, has the opposite sign to r²SCAN+rVV10."}], "rate_constants": {"about": "log₁₀ of rates in s⁻¹ over one saddle at one site, by harmonic transition-state theory. Each takes its method's energies, and r²SCAN+rVV10's quantum vibrations of the atoms that the zero-point terms cover, with those under 50 cm⁻¹ raised to that. The spread is that of the methods with dispersion. It isn't the whole error, since tunnelling, other paths, anharmonic motion and the other atoms' entropy are left out. None is given where a barrier is too low for the theory, or from a molecule that the method binds by under 3kT. They haven't been checked against measurements, and aren't rates of growth or etching.", "tables": [{"of": "From the adsorbed complex over the saddle. The molecule can desorb instead, so this doesn't rank gases by how readily they react. The products lie above this saddle, so the whole step can be far slower.", "rates": [{"celsius": 100, "log10_per_second": {"r²SCAN+rVV10": -7.9, "HSE06-D3(BJ)": -8.5, "rev-vdW-DF2": -7.8, "RPBE": null, "ωB97M-V": -7.1}, "spread_in_decades": 1.4}, {"celsius": 200, "log10_per_second": {"r²SCAN+rVV10": -3.6, "HSE06-D3(BJ)": -4.0, "rev-vdW-DF2": -3.5, "RPBE": null, "ωB97M-V": -3.0}, "spread_in_decades": 1.0}, {"celsius": 300, "log10_per_second": {"r²SCAN+rVV10": -0.8, "HSE06-D3(BJ)": -1.1, "rev-vdW-DF2": -0.7, "RPBE": null, "ωB97M-V": -0.3}, "spread_in_decades": 0.8}, {"celsius": 400, "log10_per_second": {"r²SCAN+rVV10": 1.2, "HSE06-D3(BJ)": 0.9, "rev-vdW-DF2": 1.2, "RPBE": null, "ωB97M-V": 1.6}, "spread_in_decades": 0.7}]}, {"of": "Backwards from the path's end over the saddle. The molecule can desorb instead, so this doesn't rank gases by how readily they react.", "rates": [{"celsius": 100, "log10_per_second": {"r²SCAN+rVV10": 8.2, "HSE06-D3(BJ)": 7.6, "rev-vdW-DF2": 8.3, "RPBE": null, "ωB97M-V": 7.8}, "spread_in_decades": 0.7}, {"celsius": 200, "log10_per_second": {"r²SCAN+rVV10": 9.1, "HSE06-D3(BJ)": 8.6, "rev-vdW-DF2": 9.2, "RPBE": null, "ωB97M-V": 8.8}, "spread_in_decades": 0.6}, {"celsius": 300, "log10_per_second": {"r²SCAN+rVV10": 9.7, "HSE06-D3(BJ)": 9.3, "rev-vdW-DF2": 9.8, "RPBE": null, "ωB97M-V": 9.5}, "spread_in_decades": 0.5}, {"celsius": 400, "log10_per_second": {"r²SCAN+rVV10": 10.1, "HSE06-D3(BJ)": 9.8, "rev-vdW-DF2": 10.2, "RPBE": null, "ωB97M-V": 9.9}, "spread_in_decades": 0.4}]}]}, "states": {"about": "All of these are r²SCAN+rVV10's, unless a key names another method. An atom's number is its place in the cell, and a bonded neighbour is any atom within about 1.3 times the sum of the covalent radii, which at a saddle can be a mere contact. Energies count from the surface before the step, with any arriving gas far away. An imaginary wavenumber is from DFT's curvature along a direction that the optimiser's model gave, so its size is a lower limit. Stiff vibrations are the harmonic ones above 1300 cm⁻¹, of the atoms around the reacting bonds alone. A slab's gap and edges are those of the whole thin slab at its k-points, surface states and underside included, so they aren't the material's own. Where a molecule has no bound empty level, its LUMO is a state of its box. The dipole is the whole cell's, and is positive where its positive end is on top.", "in_order": [{"state": "the surface before the step", "is": "a minimum", "lengths_Å": {"O114–H135": 0.96}, "stiff_vibrations_per_cm": [3839], "bonded_neighbours_Å": {"O114": "H135 0.96, Al110 1.83, Al100 1.94", "H135": "O114 0.96"}, "bader_charges_e": {"O114": -1.43, "H135": 0.57}, "gap_eV": {"r²SCAN+rVV10": 5.0, "HSE06-D3(BJ)": 5.69}, "band_edges_from_the_vacuum_eV": {"r²SCAN+rVV10": {"highest_filled": -5.57, "lowest_empty": -0.57}, "HSE06-D3(BJ)": {"highest_filled": -6.32, "lowest_empty": -0.63}}, "dipole_e_Å": 0.84}, {"state": "the arriving gas", "is": "a molecule of Cu₂C₁₆H₃₄N₄", "lengths_Å": {"Cu155–N187": 1.86, "Cu155–N190": 3.0, "Cu183–N190": 1.86}, "stiff_vibrations_per_cm": [1330, 1349, 1435, 1510, 3020, 3023], "bonded_neighbours_Å": {"Cu155": "N162 1.86, N187 1.86, Cu183 2.39", "Cu183": "N190 1.86, N159 1.86, Cu155 2.39", "N187": "C188 1.33, C185 1.46, Cu155 1.86", "N190": "C188 1.33, C191 1.46, Cu183 1.86"}, "bader_charges_e": {"Cu155": 0.54, "Cu183": 0.54, "N187": -1.24, "N190": -1.24}, "homo_lumo_gap_eV": {"r²SCAN+rVV10": 2.96, "HSE06-D3(BJ)": 3.94}}, {"state": "the adsorbed complex", "is": "a minimum off the path, the lowest that was found with the gas whole, which may lie at another site", "energy_eV": -1.67, "lengths_Å": {"Cu155–N187": 1.88, "Cu155–N190": 2.98, "Cu183–N190": 1.86, "H198–H144": 1.87, "H177–H137": 1.89}, "stiff_vibrations_per_cm": [1312, 1323, 1343, 1414, 1487, 2937, 3047, 3780], "bonded_neighbours_Å": {"H137": "O116 0.96", "H144": "O124 0.96", "Cu155": "N187 1.88, N162 1.89, Cu183 2.39", "H177": "C164 1.09", "Cu183": "N190 1.86, N159 1.87, Cu155 2.39", "N187": "C188 1.34, C185 1.47, Cu155 1.88", "N190": "C188 1.34, C191 1.47, Cu183 1.86", "H198": "C186 1.09"}, "bader_charges_e": {"H137": 0.57, "H144": 0.57, "Cu155": 0.56, "H177": 0.03, "Cu183": 0.56, "N187": -1.22, "N190": -1.24, "H198": 0.02, "sum over the atoms from the gas": 0.03}, "gap_eV": {"r²SCAN+rVV10": 2.81, "HSE06-D3(BJ)": 3.74}, "dipole_e_Å": 0.91}, {"state": "the path's start", "is": "a minimum", "energy_eV": -1.6, "lengths_Å": {"H135–N187": 2.67, "Cu155–O114": 3.65, "O114–H135": 0.96, "Cu155–N187": 1.87, "Cu155–N190": 3.04, "Cu183–N190": 1.88}}, {"state": "the saddle", "is": "a saddle", "energy_eV": -0.1, "lengths_Å": {"H135–N187": 1.08, "Cu155–O114": 2.44, "O114–H135": 1.71, "Cu155–N187": 2.01, "Cu155–N190": 3.12, "Cu183–N190": 1.89}, "angles_deg": {"O114–H135–N187": 143, "Cu155–N187–H135": 83, "H135–O114–Cu155": 60, "N187–Cu155–O114": 73, "N190–Cu155–O114": 88}, "imaginary_wavenumber_per_cm": 83, "stiff_vibrations_per_cm": [1354, 1363, 1479, 1596, 2468, 3015, 3030], "bonded_neighbours_Å": {"O114": "Al110 1.78, Al100 1.87", "H135": "N187 1.08", "Cu155": "N162 1.91, N187 2.01, Cu183 2.41", "Cu183": "N159 1.88, N190 1.89, Cu155 2.41", "N187": "H135 1.08, C188 1.42, C185 1.50, Cu155 2.01", "N190": "C188 1.29, C191 1.49, Cu183 1.89"}, "bader_charges_e": {"O114": -1.59, "H135": 0.52, "Cu155": 0.61, "Cu183": 0.58, "N187": -1.13, "N190": -1.24}, "gap_eV": {"r²SCAN+rVV10": 2.11, "HSE06-D3(BJ)": 3.33}, "dipole_e_Å": 1.22}, {"state": "the path's end", "is": "a minimum", "energy_eV": -0.48, "lengths_Å": {"H135–N187": 1.03, "Cu155–O114": 1.86, "O114–H135": 2.69, "Cu155–N187": 2.68, "Cu155–N190": 3.57, "Cu183–N190": 1.89}, "stiff_vibrations_per_cm": [1301, 1345, 1363, 1461, 1603, 2912, 2999, 3271], "bonded_neighbours_Å": {"O114": "Al110 1.77, Al100 1.86, Cu155 1.86", "H135": "N187 1.03", "Cu155": "O114 1.86, N162 1.91, Cu183 2.54", "Cu183": "N159 1.89, N190 1.89, Cu155 2.54", "N187": "H135 1.03, C188 1.41, C185 1.48", "N190": "C188 1.29, C191 1.48, Cu183 1.89"}, "bader_charges_e": {"O114": -1.55, "H135": 0.45, "Cu155": 0.64, "Cu183": 0.6, "N187": -1.1, "N190": -1.24}, "gap_eV": {"r²SCAN+rVV10": 1.77, "HSE06-D3(BJ)": 2.96}, "dipole_e_Å": 1.14}, {"state": "the surface after the step", "is": "a minimum", "lengths_Å": {"Cu155–O114": 1.81}, "bonded_neighbours_Å": {"O114": "Al110 1.78, Al100 1.87, Cu155 1.81", "Cu155": "O114 1.81, N162 1.85, Cu183 2.46", "Cu183": "N159 1.84, O129 1.87, Cu155 2.46"}, "bader_charges_e": {"O114": -1.52, "Cu155": 0.58, "Cu183": 0.55}, "gap_eV": {"r²SCAN+rVV10": 3.13, "HSE06-D3(BJ)": 3.74}, "band_edges_from_the_vacuum_eV": {"r²SCAN+rVV10": {"highest_filled": -3.62, "lowest_empty": -0.49}, "HSE06-D3(BJ)": {"highest_filled": -4.35, "lowest_empty": -0.61}}, "dipole_e_Å": 1.07, "other_bonds_since_the_reactants": "O129–Cu183 formed"}, {"state": "the leaving gas", "is": "a molecule of C₈H₁₈N₂", "lengths_Å": {"H135–N187": 1.01}, "stiff_vibrations_per_cm": [1349, 1367, 1512, 1671, 2944, 3056, 3608], "bonded_neighbours_Å": {"H135": "N187 1.01", "N187": "H135 1.01, C188 1.37, C185 1.46", "N190": "C188 1.28, C191 1.45"}, "bader_charges_e": {"H135": 0.38, "N187": -1.21, "N190": -1.26}, "homo_lumo_gap_eV": {"r²SCAN+rVV10": 4.92, "HSE06-D3(BJ)": 5.2}}]}, "structures": {"about": "Positions in Å of the reacting groups and the atoms that hold them, with the vacuum along +z. The slab is periodic in its plane, so two bonded atoms may be printed a cell apart. The minima and saddles are r²SCAN+rVV10's.", "the path's start": "Al100 1.79 5.19 11.40; Al110 2.67 7.79 11.72; O114 1.53 6.67 12.60; H135 1.81 6.46 13.50; Cu155 0.12 6.67 15.97; C156 -0.08 11.96 15.64; C157 -0.61 10.95 16.65; C158 0.14 11.05 17.97; N159 -0.51 9.57 16.15; C160 -1.63 8.84 15.99; C161 -2.95 9.56 15.86; N162 -1.55 7.52 15.87; C163 -2.77 6.69 15.91; C164 -2.41 5.26 15.54; C165 -3.43 6.72 17.29; H166 -0.16 12.98 16.03; H167 -0.61 11.89 14.69; H168 0.99 11.77 15.44; H169 -1.65 11.20 16.85; H170 -0.26 10.35 18.71; H171 1.20 10.81 17.83; H172 0.08 12.07 18.38; H173 -3.34 9.89 16.83; H174 -2.82 10.43 15.22; H175 -3.71 8.92 15.40; H176 -3.50 7.06 15.17; H177 -1.88 5.23 14.58; H178 -3.32 4.65 15.45; H179 -1.78 4.82 16.32; H180 -2.71 6.37 18.03; H181 -4.30 6.06 17.31; H182 -3.76 7.72 17.57; Cu183 1.19 8.81 16.02; C184 1.16 4.45 17.94; C185 1.92 4.53 16.61; C186 1.39 3.52 15.61; N187 1.83 5.91 16.11; C188 2.94 6.65 15.99; C189 4.27 5.93 15.87; N190 2.87 7.97 15.92; C191 4.08 8.80 15.93; C192 4.78 8.77 17.28; C193 3.72 10.23 15.57; H194 1.22 3.44 18.36; H195 1.56 5.16 18.66; H196 0.10 4.69 17.78; H197 2.96 4.28 16.82; H198 1.96 3.55 14.68; H199 0.33 3.73 15.38; H200 1.43 2.51 16.02; H201 4.64 5.59 16.83; H202 5.04 6.57 15.43; H203 4.15 5.06 15.21; H204 4.80 8.44 15.17; H205 5.12 7.77 17.55; H206 5.65 9.43 17.28; H207 4.08 9.11 18.05; H208 3.13 10.68 16.38; H209 4.62 10.84 15.42; H210 3.13 10.26 14.65", "the saddle": "Al100 1.78 5.21 11.48; Al110 2.59 7.72 11.81; O114 1.56 6.59 12.72; H135 2.44 6.08 14.09; Cu155 0.70 7.02 14.96; C156 0.86 12.24 15.58; C157 -0.13 11.26 16.18; C158 0.03 11.19 17.70; N159 0.01 9.89 15.63; C160 -1.08 9.09 15.68; C161 -2.44 9.74 15.79; N162 -0.96 7.78 15.52; C163 -2.09 6.91 15.90; C164 -1.77 5.46 15.62; C165 -2.42 7.06 17.39; H166 0.93 13.13 16.20; H167 0.59 12.54 14.57; H168 1.86 11.79 15.54; H169 -1.13 11.64 15.96; H170 -0.66 10.48 18.15; H171 1.04 10.87 17.95; H172 -0.14 12.17 18.16; H173 -2.59 10.25 16.74; H174 -2.52 10.47 14.98; H175 -3.24 9.02 15.65; H176 -2.99 7.17 15.32; H177 -1.45 5.33 14.59; H178 -2.66 4.84 15.79; H179 -0.99 5.12 16.31; H180 -1.53 6.81 17.98; H181 -3.22 6.38 17.67; H182 -2.72 8.07 17.66; Cu183 1.72 9.12 15.56; C184 2.38 5.28 17.43; C185 2.63 4.95 15.96; C186 1.68 3.88 15.46; N187 2.53 6.22 15.17; C188 3.64 7.07 15.44; C189 4.99 6.42 15.42; N190 3.44 8.33 15.66; C191 4.60 9.18 16.01; C192 4.91 9.02 17.49; C193 4.31 10.63 15.67; H194 2.50 4.39 18.05; H195 3.07 6.05 17.79; H196 1.37 5.67 17.55; H197 3.64 4.55 15.85; H198 1.92 3.58 14.45; H199 0.64 4.22 15.50; H200 1.76 3.01 16.12; H201 5.27 6.04 16.40; H202 5.77 7.10 15.08; H203 4.97 5.59 14.71; H204 5.47 8.87 15.43; H205 5.20 7.99 17.74; H206 5.73 9.68 17.78; H207 4.03 9.28 18.09; H208 3.56 11.04 16.36; H209 5.22 11.22 15.77; H210 3.97 10.73 14.64", "the path's end": "Al100 1.79 5.22 11.47; Al110 2.63 7.75 11.77; O114 1.56 6.64 12.65; H135 3.28 5.60 14.43; Cu155 0.87 7.00 14.34; C156 1.19 12.00 15.63; C157 0.33 10.96 16.35; C158 0.72 10.85 17.82; N159 0.43 9.63 15.72; C160 -0.63 8.81 15.81; C161 -2.00 9.43 16.03; N162 -0.49 7.51 15.57; C163 -1.59 6.60 15.95; C164 -1.25 5.17 15.59; C165 -1.89 6.67 17.45; H166 1.39 12.85 16.29; H167 0.72 12.38 14.73; H168 2.15 11.56 15.36; H169 -0.70 11.32 16.30; H170 0.11 10.10 18.33; H171 1.77 10.54 17.90; H172 0.60 11.80 18.34; H173 -2.11 9.87 17.03; H174 -2.14 10.21 15.29; H175 -2.80 8.70 15.89; H176 -2.51 6.86 15.39; H177 -0.98 5.10 14.54; H178 -2.11 4.52 15.77; H179 -0.43 4.81 16.22; H180 -0.98 6.40 18.01; H181 -2.67 5.95 17.71; H182 -2.21 7.65 17.78; Cu183 2.14 8.82 15.58; C184 2.34 5.65 17.61; C185 3.06 5.04 16.42; C186 2.35 3.82 15.85; N187 3.18 6.06 15.34; C188 4.23 6.97 15.57; C189 5.64 6.46 15.53; N190 3.92 8.21 15.77; C191 5.01 9.15 16.12; C192 5.26 9.07 17.62; C193 4.65 10.57 15.72; H194 2.23 4.92 18.41; H195 2.88 6.51 18.00; H196 1.35 6.00 17.29; H197 4.06 4.72 16.75; H198 2.89 3.42 15.00; H199 1.35 4.09 15.51; H200 2.26 3.05 16.62; H201 6.24 6.77 16.38; H202 6.13 6.84 14.61; H203 5.64 5.37 15.48; H204 5.92 8.85 15.58; H205 5.54 8.07 17.95; H206 6.06 9.76 17.91; H207 4.35 9.36 18.15; H208 3.87 10.96 16.37; H209 5.53 11.21 15.82; H210 4.32 10.63 14.68"}, "run_times": ["search for the step's paths with the learned potential PET-MAD and D3(BJ) (210 atoms): 12,200 s on 16 vCPUs (AMD EPYC).", "first guesses at the step's saddles with the learned potential PET-MAD and D3(BJ) (210 atoms): 946 s on 16 vCPUs (AMD EPYC).", "searches for saddles and their ends with a learned potential, and not DFT, 3 runs (210 atoms): 84 to 331 s each on one shared H100.", "turning groups about their bonds, with no energies: 6 s on 4 vCPUs (AMD EPYC).", "relaxations with a learned potential, and not DFT, 2 runs (182 to 210 atoms): 46 to 94 s each on one shared H100.", "checks of the proposed structures with the learned potential PET-MAD and D3(BJ), 2 runs (210 atoms): 183 to 526 s each on 8 vCPUs (Intel Xeon).", "r²SCAN+rVV10 relaxation in our DFT code, with the learned potential PET-MAD choosing the steps, 10 runs (154 to 210 atoms): 34 to 619 s each on 16 vCPUs (AMD EPYC, Intel Xeon).", "r²SCAN+rVV10 single point in our DFT code, with a search for lower electronic states, 13 runs (154 to 210 atoms): 48 to 387 s each on 16 vCPUs (AMD EPYC, Intel Xeon, Intel Xeon 6975P-C).", "r²SCAN+rVV10 relaxation of a molecule in our DFT code, with the learned potential PET-MAD choosing the steps (56 atoms): 55 s on 16 vCPUs (AMD EPYC).", "r²SCAN+rVV10 single point of a molecule in our DFT code, with a search for lower electronic states (56 atoms): 121 s on 16 vCPUs (AMD EPYC 9755).", "r²SCAN+rVV10 search for saddles and their ends in our DFT code, with the learned potential PET-MAD choosing the steps (210 atoms): 2,051 s on 16 vCPUs (AMD EPYC).", "search for the lowest product with the learned potential PET-MAD and D3(BJ) (210 atoms): 1,224 s on 16 vCPUs (AMD EPYC).", "r²SCAN+rVV10 relaxation of a molecule in our DFT code, with the learned potential PET-MAD choosing the steps, 2 runs (28 atoms): 95 to 100 s each on 8 vCPUs (AMD EPYC).", "r²SCAN+rVV10 single point of a molecule in our DFT code, with a search for lower electronic states, 2 runs (28 atoms): 64 to 76 s each on 8 vCPUs (AMD EPYC 9755).", "rev-vdW-DF2 single point in our DFT code, with a search for lower electronic states, 2 runs (154 to 182 atoms): 30 to 64 s each on 16 vCPUs (AMD EPYC).", "RPBE single point in our DFT code, with a search for lower electronic states, 2 runs (154 to 182 atoms): 27 to 193 s each on 16 vCPUs (AMD EPYC, Intel Xeon).", "HSE06-D3(BJ) single point in our DFT code, with a search for lower electronic states, 2 runs (154 to 182 atoms): 16 to 18 s each on one H100.", "ωB97M-V single point in our DFT code, with a search for lower electronic states (182 atoms): 33 s on one H100.", "rev-vdW-DF2 single point of a molecule in our DFT code, with a search for lower electronic states (56 atoms): 45 s on 16 vCPUs (AMD EPYC).", "RPBE single point of a molecule in our DFT code, with a search for lower electronic states (56 atoms): 27 s on 16 vCPUs (AMD EPYC).", "HSE06-D3(BJ) single point of a molecule in our DFT code, with a search for lower electronic states, 2 runs (28 to 56 atoms): 11 to 19 s each on one H100.", "ωB97M-V single point of a molecule in our DFT code, with a search for lower electronic states, 2 runs (28 to 56 atoms): 21 to 30 s each on one H100.", "rev-vdW-DF2 single point of a molecule in our DFT code, with a search for lower electronic states (28 atoms): 89 s on 8 vCPUs (Intel Xeon).", "RPBE single point of a molecule in our DFT code, with a search for lower electronic states (28 atoms): 51 s on 8 vCPUs (Intel Xeon).", "ωB97M-V single point in our DFT code, with a search for lower electronic states (154 atoms): 21 s on one H200.", "rev-vdW-DF2 single points on 4 structures in our DFT code, with a search for lower electronic states (210 atoms): 227 s on 16 vCPUs (AMD EPYC).", "RPBE single points on 4 structures in our DFT code, with a search for lower electronic states (210 atoms): 480 s on 16 vCPUs (Intel Xeon).", "HSE06-D3(BJ) single points on 4 structures in our DFT code, with a search for lower electronic states (210 atoms): 84 s on one H100.", "ωB97M-V single points on 4 structures in our DFT code, with a search for lower electronic states (210 atoms): 134 s on one H100.", "r²SCAN+rVV10 force constants by finite differences in our DFT code, 6 runs (56 to 210 atoms): 274 to 1,804 s each on 16 vCPUs (AMD EPYC, Intel Xeon).", "r²SCAN+rVV10 force constants by finite differences in our DFT code (28 atoms): 458 s on 8 vCPUs (AMD EPYC)."]}